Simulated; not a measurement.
{"material": "HfN on GaP(110)", "family": "semiconductors under one contact", "design": {"semiconductor": "GaP", "face": "(110)", "contact": "HfN"}, "name": "HfN on GaP(110)", "semiconductor": "GaP", "semiconductor_face": "(110)", "contact": "HfN", "contact_structure": "rock salt", "contact_space_group": "Fm-3m", "spin": "none, so any magnetic order is left out", "terminating_element": null, "segregated_element": null, "method": "Periodic cells of alternating semiconductor and contact, each with two interfaces and its own orientation of the contact, which takes the strain. The learned potential PET-MAD chose each cell's endings and arrangement. Our DFT code then relaxed all but the semiconductor's middle in r²SCAN (PAW, 480 eV). A barrier joins r²SCAN's Fermi level to the bulk's HSE06 band edges through the electrostatic potential in that middle, with spin–orbit coupling in the valence edge. It and the interface energy are means of the cell's two interfaces. The interface energy is against the bulk semiconductor and the strained contact, whose strain energy is the learned potential's, at the chemical potentials given, which are in the middle of any range that is left free, and against the pure element for any added atoms. That with no reservoir has each cell at the potentials that favour it least, of those that the two crystals allow. A relaxation has settled once its forces are under 0.12 eV/Å and the next step promises under 0.03 eV, or once they are under 0.35 eV/Å and two steps have gained under 0.03 eV.", "check_against_measurements": {"summary": "The calculated electron barriers were compared with 84 published values, for cleanly laid metals and a few silicides on 16 semiconductors, and their difference between two semiconductors under one contact was 0.42 eV off (root mean square), or 0.38 eV without two partly finished cases. Diamond, SiC, GaN and ZnO were then set aside, as their barriers had been 0.6 to 1.2 eV off in separate checks of changing the contact, and on the other eleven it was 0.30 eV off, against 0.58 eV for predicting none, with barriers that were 0.16 eV too low on average, and nearly 0.4 eV on ZnS, ZnTe and CdTe. The difference between two contacts on one III–V crystal was worse than predicting none, and so was that between two nitrides or other such compounds on Si or Ge. On Ge, counting a later comparison, six of the seven contacts that were calculated under 0.35 eV measure 0.49 to 0.60. The ordered alloys, InAs, GaSb, AlSb, AlP, BP, BAs, BeTe, CdSe, the polar faces of CdS, compound contacts on any of these but Si and Ge, hole barriers, interface energies and the effect of changing the face are unchecked.", "properties": {"electron barrier": {"bar": "missed, with an error in a change of 0.42 eV, against a bar of 0.40 and 1.50 for predicting no change, once two partly finished cases are counted", "least_change_taken_as_resolved": "0.45 eV"}}, "failed": {"a barrier's change between two contacts on one III–V crystal": "an error in a change of 0.22 eV, against a bar of 0.40 and 0.17 for predicting no change", "a barrier's change between two nitrides or other such compounds on Si or Ge": "an error in a change of 0.36 eV, against a bar of 0.40 and 0.26 for predicting no change"}}, "notes": ["every interface is clean and at 0 K; the search lets the outer 3 to 4 Å of each crystal mix, which for a reactive metal can take up most or all of the contact, as that may be only 11 Å thick", "the search is short and can miss the lowest arrangement, and the barriers have no image lowering or band bending", "the k-mesh is shifted to leave out the zone's centre, so states at a band's very edge aren't sampled; a negative barrier means that the Fermi level lies in the band, and its size is rough", "VASP supplied the band edges' small steps from the k-mesh to the true extrema, and the spin–orbit shift"], "caution": "Some of these results are doubtful; see the notes after them.", "electron_barrier_eV": 1.05, "hole_barrier_eV": 1.18, "hse06_band_gap_eV": 2.23, "interface_energy_J_per_m2": 1.24, "interface_energy_with_no_reservoir_J_per_m2": 2.17, "values_are": "means over the cells", "cells_without_a_result": 0, "barrier_standard_error_eV": 0.11, "barrier_standard_error_is": "from these cells' scatter", "chemical_potentials_against_the_elements_eV": {"Ga": -0.53, "P": -0.53, "Hf": -1.88, "N": -1.88}, "cells": [{"contact_face": "(311)", "contact_strains_percent": [2.7, -3.6], "area_angstrom2": 84.0, "formula": "Ga51Hf45N50P52", "electron_barrier_eV": 0.94, "hole_barrier_eV": 1.29, "interface_energy_J_per_m2": 1.05, "k_mesh": [4, 4, 1], "largest_force_eV_per_angstrom": 0.117, "relaxation_settled": true, "thickest_mixed_layer_angstrom": 0.0, "contact_atoms": 95, "contact_atoms_over_3.6_angstrom_from_the_semiconductors": 63, "structure_from_the_learned_potential": {"lattice_angstrom": [[7.707, 5.45, 0.0], [-7.707, 5.45, 0.0], [-0.412, -0.334, 38.764]], "species": ["N", "N", "N", "N", "N", "Hf", "Hf", "Hf", "Hf", "Hf", "N", "N", "N", "N", "N", "Hf", "Hf", "Hf", "N", "Hf", "Hf", "N", "N", "N", "N", "Ga", "Ga", "Ga", "Ga", "P", "P", "P", "P", "P", "P", "P", "P", "Ga", "Ga", "Ga", "Ga", "Ga", "Ga", "Ga", "Ga", "P", "P", "P", "P", "Ga", "P", "Ga", "P", "Ga", "P", "Ga", "P", "Ga", "P", "Ga", "P", "Ga", "P", "Ga", "P", "Ga", "P", "Ga", "P", "Ga", "P", "Ga", "P", "Ga", "P", "Ga", "P", "Ga", "P", "Ga", "P", "Ga", "P", "Ga", "P", "Ga", "P", "Ga", "P", "Ga", "P", "Ga", "P", "Ga", "P", "Ga", "P", "Ga", "P", "Ga", "P", "Ga", "P", "Ga", "P", "P", "P", "P", "P", "Ga", "Ga", "Ga", "Ga", "Ga", "Ga", "Ga", "Ga", "P", "P", "P", "P", "P", "P", "Ga", "Ga", "Ga", "P", "P", "Hf", "N", "N", "N", "N", "N", "Hf", "Hf", "Hf", "Hf", "N", "N", "N", "N", "N", "Hf", "Hf", "Hf", "Hf", "Hf", "N", "N", "N", "N", "N", "Hf", "Hf", "Hf", "Hf", "Hf", "N", "N", "N", "N", "N", "Hf", "Hf", "Hf", "Hf", "Hf", "N", "N", "N", "N", "N", "Hf", "Hf", "Hf", "Hf", "Hf", "N", "N", "N", "N", "N", "Hf", "Hf", "Hf", "Hf", "Hf", "N", "N", "N", "N", "N", "Hf", "Hf", "Hf", "Hf", "Hf"], "cartesian_positions_angstrom": [[-1.515, 6.766, -15.865], [1.544, 6.765, -15.863], [0.015, 1.228, -15.739], [-4.571, 6.7, -15.742], [4.601, 6.696, -15.736], [-1.532, 2.719, -15.074], [1.561, 2.719, -15.074], [3.068, 8.191, -15.016], [-3.039, 8.189, -15.015], [0.016, 8.11, -14.934], [3.057, 4.25, -14.588], [-3.029, 4.253, -14.594], [0.014, 4.214, -14.58], [-1.551, 9.715, -14.518], [1.58, 9.719, -14.528], [4.55, 5.693, -13.71], [-4.517, 5.691, -13.713], [0.016, 11.1, -13.657], [0.014, 6.815, -13.374], [1.52, 5.425, -13.404], [-1.486, 5.424, -13.405], [-2.886, 7.036, -13.234], [2.915, 7.037, -13.232], [-1.584, 1.577, -13.199], [1.615, 1.575, -13.2], [-2.105, 8.126, -11.658], [2.132, 8.131, -11.655], [1.884, 2.656, -11.589], [-1.857, 2.656, -11.588], [0.015, 9.408, -11.609], [-3.743, 4.214, -11.562], [3.773, 4.213, -11.562], [0.015, 4.19, -11.474], [-1.949, 6.839, -9.663], [1.969, 6.838, -9.663], [5.811, 6.784, -9.65], [-5.792, 6.784, -9.651], [0.009, 10.804, -9.683], [3.854, 5.446, -9.572], [-3.835, 5.448, -9.574], [0.01, 5.526, -9.549], [-1.908, 2.726, -7.718], [1.922, 2.726, -7.718], [-1.918, 8.191, -7.712], [1.932, 8.191, -7.712], [0.006, 9.539, -7.703], [-3.844, 4.078, -7.685], [0.007, 4.103, -7.686], [3.856, 4.077, -7.684], [-3.846, 5.455, -5.768], [1.929, 6.817, -5.792], [0.004, 0.004, -5.776], [-1.922, 6.818, -5.792], [0.004, 5.459, -5.76], [-1.923, 1.363, -5.791], [3.853, 5.456, -5.768], [1.93, 1.363, -5.791], [-1.927, 8.175, -3.854], [-3.854, 4.088, -3.854], [1.927, 2.725, -3.854], [0.0, 9.538, -3.854], [1.927, 8.175, -3.854], [0.0, 4.088, -3.854], [-1.927, 2.725, -3.854], [3.854, 4.088, -3.854], [0.0, 0.0, -1.927], [-1.927, 6.812, -1.927], [3.854, 5.45, -1.927], [1.927, 1.362, -1.927], [-3.854, 5.45, -1.927], [1.927, 6.812, -1.927], [0.0, 5.45, -1.927], [-1.927, 1.362, -1.927], [1.927, 2.725, 0.0], [0.0, 9.538, 0.0], [-1.927, 2.725, 0.0], [3.854, 4.088, 0.0], [-1.927, 8.175, 0.0], [-3.854, 4.088, 0.0], [1.927, 8.175, 0.0], [0.0, 4.088, 0.0], [3.854, 5.45, 1.927], [1.927, 1.362, 1.927], [0.0, 5.45, 1.927], [-1.927, 1.362, 1.927], [0.0, 0.0, 1.927], [-1.927, 6.812, 1.927], [-3.854, 5.45, 1.927], [1.927, 6.812, 1.927], [-1.927, 2.725, 3.854], [3.854, 4.088, 3.854], [1.927, 8.175, 3.854], [0.0, 4.088, 3.854], [1.927, 2.725, 3.854], [0.0, 9.538, 3.854], [-1.927, 8.175, 3.854], [-3.854, 4.088, 3.854], [-0.002, 5.452, 5.773], [-1.93, 1.373, 5.798], [-3.858, 5.453, 5.773], [1.923, 6.811, 5.787], [3.859, 5.454, 5.768], [1.923, 1.361, 5.787], [-0.012, 0.005, 5.768], [-1.93, 6.811, 5.792], [-3.869, 4.074, 7.681], [0.002, 4.074, 7.681], [-0.019, 9.535, 7.684], [3.86, 4.085, 7.685], [1.91, 8.181, 7.711], [1.931, 2.731, 7.712], [-1.934, 2.741, 7.735], [-1.933, 8.151, 7.738], [3.901, 5.525, 9.532], [-0.066, 10.975, 9.532], [0.031, 5.401, 9.609], [-3.903, 5.4, 9.609], [-5.782, 6.78, 9.623], [1.91, 6.779, 9.622], [-1.936, 6.697, 9.643], [5.772, 6.895, 9.708], [-0.112, 9.634, 11.425], [3.952, 4.187, 11.427], [2.128, 2.746, 11.464], [1.708, 8.19, 11.464], [-1.936, 8.139, 11.46], [0.088, 4.103, 11.53], [-3.96, 4.104, 11.529], [-1.938, 2.439, 12.172], [-1.938, 7.652, 13.42], [1.331, 7.699, 13.434], [2.502, 2.25, 13.436], [4.36, 7.457, 13.573], [-0.528, 2.013, 13.575], [0.791, 3.51, 13.87], [-4.663, 3.509, 13.869], [-0.295, 8.997, 13.89], [4.13, 3.548, 13.892], [5.77, 4.883, 14.806], [-6.566, 4.942, 14.821], [2.691, 4.939, 14.828], [-0.318, 5.03, 14.91], [-3.556, 5.031, 14.91], [-1.937, 6.365, 15.068], [-5.099, 6.483, 15.129], [1.224, 6.483, 15.129], [-0.453, 0.992, 15.298], [4.284, 6.442, 15.298], [-3.498, 7.876, 15.973], [-0.374, 7.877, 15.971], [2.73, 7.895, 16.053], [1.107, 2.442, 16.059], [-1.936, 2.361, 16.246], [-3.445, 3.922, 16.785], [1.168, 9.383, 16.787], [-0.428, 3.922, 16.786], [2.664, 3.93, 16.793], [-1.939, 9.34, 16.784], [1.153, 5.412, 17.431], [-1.935, 5.43, 17.398], [4.23, 5.381, 17.447], [7.311, 5.382, 17.442], [-5.025, 5.412, 17.43], [5.77, 6.837, 18.218], [2.695, 6.86, 18.174], [1.136, 1.406, 18.182], [-3.49, 6.864, 18.129], [-0.388, 6.866, 18.124], [2.679, 2.906, 18.815], [-0.395, 2.912, 18.837], [-1.938, 8.357, 18.793], [1.155, 8.37, 18.791], [-3.477, 2.914, 18.833], [-0.398, 9.837, 19.523], [4.226, 4.383, 19.528], [-5.021, 4.398, 19.526], [-1.937, 4.399, 19.53], [1.144, 4.395, 19.531], [-3.473, 5.912, 20.166], [-6.562, 5.888, 20.188], [-0.394, 5.911, 20.177], [2.682, 5.901, 20.189], [5.767, 5.869, 20.228], [1.141, 7.419, 20.84], [-1.935, 7.416, 20.835], [4.227, 7.383, 20.889], [-0.397, 1.923, 20.894], [-5.024, 7.386, 20.87], [-1.928, 3.403, 21.604], [2.697, 8.844, 21.615], [1.134, 3.399, 21.606], [4.22, 3.389, 21.621], [-0.395, 8.841, 21.627], [2.656, 4.916, 22.208], [-0.399, 4.93, 22.23], [5.762, 4.891, 22.227], [-6.557, 4.899, 22.216], [-3.453, 4.922, 22.203]]}, "structure_relaxed_in_r2scan": {"lattice_angstrom": [[7.707, 5.45, 0.0], [-7.707, 5.45, 0.0], [-0.404, -0.367, 38.739]], "species": ["N", "N", "N", "N", "N", "Hf", "Hf", "Hf", "Hf", "Hf", "N", "N", "N", "N", "N", "Hf", "Hf", "Hf", "N", "Hf", "Hf", "N", "N", "N", "N", "Ga", "Ga", "Ga", "Ga", "P", "P", "P", "P", "P", "P", "P", "P", "Ga", "Ga", "Ga", "Ga", "Ga", "Ga", "Ga", "Ga", "P", "P", "P", "P", "Ga", "P", "Ga", "P", "Ga", "P", "Ga", "P", "Ga", "P", "Ga", "P", "Ga", "P", "Ga", "P", "Ga", "P", "Ga", "P", "Ga", "P", "Ga", "P", "Ga", "P", "Ga", "P", "Ga", "P", "Ga", "P", "Ga", "P", "Ga", "P", "Ga", "P", "Ga", "P", "Ga", "P", "Ga", "P", "Ga", "P", "Ga", "P", "Ga", "P", "Ga", "P", "Ga", "P", "Ga", "P", "P", "P", "P", "P", "Ga", "Ga", "Ga", "Ga", "Ga", "Ga", "Ga", "Ga", "P", "P", "P", "P", "P", "P", "Ga", "Ga", "Ga", "P", "P", "Hf", "N", "N", "N", "N", "N", "Hf", "Hf", "Hf", "Hf", "N", "N", "N", "N", "N", "Hf", "Hf", "Hf", "Hf", "Hf", "N", "N", "N", "N", "N", "Hf", "Hf", "Hf", "Hf", "Hf", "N", "N", "N", "N", "N", "Hf", "Hf", "Hf", "Hf", "Hf", "N", "N", "N", "N", "N", "Hf", "Hf", "Hf", "Hf", "Hf", "N", "N", "N", "N", "N", "Hf", "Hf", "Hf", "Hf", "Hf", "N", "N", "N", "N", "N", "Hf", "Hf", "Hf", "Hf", "Hf"], "cartesian_positions_angstrom": [[-1.524, 6.767, -15.869], [1.534, 6.758, -15.863], [0.004, 1.23, -15.737], [-4.572, 6.709, -15.724], [4.6, 6.692, -15.728], [-1.545, 2.729, -15.068], [1.56, 2.716, -15.091], [3.062, 8.189, -15.013], [-3.046, 8.179, -15.001], [0.012, 8.109, -14.922], [3.06, 4.265, -14.579], [-3.031, 4.264, -14.572], [0.009, 4.232, -14.566], [-1.563, 9.731, -14.51], [1.565, 9.725, -14.507], [4.546, 5.68, -13.686], [-4.53, 5.685, -13.719], [0.02, 11.105, -13.662], [0.014, 6.834, -13.346], [1.498, 5.422, -13.41], [-1.487, 5.431, -13.411], [-2.881, 7.041, -13.211], [2.908, 7.032, -13.218], [-1.595, 1.586, -13.193], [1.608, 1.59, -13.186], [-2.102, 8.122, -11.679], [2.12, 8.123, -11.685], [1.883, 2.649, -11.59], [-1.875, 2.658, -11.593], [0.006, 9.408, -11.612], [-3.751, 4.198, -11.571], [3.76, 4.192, -11.559], [0.006, 4.164, -11.487], [-1.947, 6.834, -9.665], [1.955, 6.834, -9.669], [5.8, 6.781, -9.646], [-5.792, 6.778, -9.642], [0.004, 10.809, -9.698], [3.843, 5.444, -9.588], [-3.835, 5.442, -9.593], [0.004, 5.508, -9.574], [-1.914, 2.721, -7.722], [1.92, 2.72, -7.72], [-1.922, 8.187, -7.722], [1.928, 8.187, -7.724], [0.002, 9.541, -7.708], [-3.846, 4.079, -7.688], [0.003, 4.1, -7.691], [3.852, 4.079, -7.686], [-3.849, 5.453, -5.774], [1.928, 6.818, -5.792], [0.002, -0.0, -5.781], [-1.924, 6.817, -5.791], [0.002, 5.456, -5.767], [-1.924, 1.363, -5.787], [3.852, 5.453, -5.773], [1.927, 1.363, -5.786], [-1.927, 8.175, -3.854], [-3.854, 4.088, -3.854], [1.927, 2.725, -3.854], [0.0, 9.538, -3.854], [1.927, 8.175, -3.854], [0.0, 4.088, -3.854], [-1.927, 2.725, -3.854], [3.854, 4.088, -3.854], [0.0, 0.0, -1.927], [-1.927, 6.812, -1.927], [3.854, 5.45, -1.927], [1.927, 1.362, -1.927], [-3.854, 5.45, -1.927], [1.927, 6.812, -1.927], [0.0, 5.45, -1.927], [-1.927, 1.362, -1.927], [1.927, 2.725, 0.0], [0.0, 9.538, 0.0], [-1.927, 2.725, 0.0], [3.854, 4.088, 0.0], [-1.927, 8.175, 0.0], [-3.854, 4.088, 0.0], [1.927, 8.175, 0.0], [0.0, 4.088, 0.0], [3.854, 5.45, 1.927], [1.927, 1.362, 1.927], [0.0, 5.45, 1.927], [-1.927, 1.362, 1.927], [0.0, 0.0, 1.927], [-1.927, 6.812, 1.927], [-3.854, 5.45, 1.927], [1.927, 6.812, 1.927], [-1.927, 2.725, 3.854], [3.854, 4.088, 3.854], [1.927, 8.175, 3.854], [0.0, 4.088, 3.854], [1.927, 2.725, 3.854], [0.0, 9.538, 3.854], [-1.927, 8.175, 3.854], [-3.854, 4.088, 3.854], [-0.001, 5.45, 5.773], [-1.929, 1.369, 5.798], [-3.858, 5.45, 5.772], [1.925, 6.808, 5.784], [3.859, 5.45, 5.769], [1.924, 1.359, 5.784], [-0.01, 0.001, 5.769], [-1.929, 6.809, 5.788], [-3.865, 4.073, 7.681], [0.003, 4.074, 7.683], [-0.014, 9.527, 7.681], [3.859, 4.077, 7.683], [1.916, 8.175, 7.711], [1.929, 2.725, 7.711], [-1.931, 2.74, 7.734], [-1.932, 8.148, 7.736], [3.906, 5.515, 9.534], [-0.064, 10.967, 9.529], [0.028, 5.401, 9.611], [-3.894, 5.404, 9.605], [-5.781, 6.775, 9.622], [1.914, 6.774, 9.622], [-1.933, 6.709, 9.646], [5.774, 6.888, 9.705], [-0.102, 9.64, 11.426], [3.935, 4.191, 11.432], [2.122, 2.719, 11.484], [1.71, 8.167, 11.482], [-1.94, 8.143, 11.479], [0.06, 4.1, 11.524], [-3.932, 4.1, 11.519], [-1.932, 2.406, 12.202], [-1.935, 7.675, 13.437], [1.342, 7.734, 13.46], [2.496, 2.277, 13.453], [4.354, 7.516, 13.61], [-0.508, 2.063, 13.6], [0.806, 3.574, 13.872], [-4.666, 3.57, 13.856], [-0.309, 9.049, 13.915], [4.147, 3.599, 13.927], [5.771, 4.905, 14.794], [-6.56, 4.959, 14.844], [2.675, 4.949, 14.834], [-0.311, 5.062, 14.933], [-3.565, 5.061, 14.939], [-1.933, 6.404, 15.092], [-5.106, 6.541, 15.148], [1.23, 6.538, 15.159], [-0.458, 1.036, 15.313], [4.278, 6.487, 15.33], [-3.509, 7.906, 15.981], [-0.38, 7.908, 15.983], [2.724, 7.916, 16.085], [1.111, 2.455, 16.086], [-1.932, 2.385, 16.279], [-3.443, 3.945, 16.766], [1.169, 9.397, 16.791], [-0.432, 3.946, 16.773], [2.67, 3.964, 16.796], [-1.944, 9.35, 16.799], [1.151, 5.423, 17.462], [-1.939, 5.452, 17.421], [4.229, 5.416, 17.446], [7.318, 5.415, 17.452], [-5.027, 5.419, 17.479], [5.762, 6.84, 18.228], [2.694, 6.867, 18.199], [1.137, 1.42, 18.193], [-3.474, 6.879, 18.132], [-0.392, 6.874, 18.128], [2.667, 2.896, 18.8], [-0.394, 2.922, 18.822], [-1.936, 8.366, 18.794], [1.161, 8.384, 18.777], [-3.474, 2.933, 18.808], [-0.398, 9.835, 19.521], [4.221, 4.383, 19.506], [-5.02, 4.399, 19.561], [-1.936, 4.4, 19.545], [1.152, 4.4, 19.542], [-3.469, 5.908, 20.161], [-6.572, 5.878, 20.17], [-0.393, 5.903, 20.186], [2.684, 5.892, 20.207], [5.77, 5.864, 20.232], [1.136, 7.406, 20.822], [-1.937, 7.397, 20.808], [4.219, 7.374, 20.874], [-0.38, 1.912, 20.882], [-5.017, 7.352, 20.88], [-1.928, 3.377, 21.606], [2.689, 8.817, 21.624], [1.134, 3.401, 21.597], [4.233, 3.384, 21.611], [-0.401, 8.828, 21.618], [2.662, 4.894, 22.21], [-0.398, 4.915, 22.229], [5.773, 4.881, 22.225], [-6.541, 4.892, 22.218], [-3.464, 4.902, 22.205]]}}, {"contact_face": "(110)", "contact_strains_percent": [-1.7, -1.7], "area_angstrom2": 42.0, "formula": "Ga24Hf26N24P26", "electron_barrier_eV": 1.16, "hole_barrier_eV": 1.07, "interface_energy_J_per_m2": 1.42, "k_mesh": [6, 4, 1], "largest_force_eV_per_angstrom": 0.073, "relaxation_settled": true, "thickest_mixed_layer_angstrom": 0.0, "contact_atoms": 50, "contact_atoms_over_3.6_angstrom_from_the_semiconductors": 36, "structure_from_the_learned_potential": {"lattice_angstrom": [[0.0, 5.45, 0.0], [-7.707, 0.0, 0.0], [2.561, -0.924, 39.026]], "species": ["Hf", "Hf", "Hf", "N", "N", "N", "Hf", "N", "N", "N", "Hf", "Hf", "N", "Hf", "N", "N", "Hf", "Hf", "Hf", "P", "P", "Ga", "P", "Ga", "P", "Ga", "Ga", "Ga", "P", "P", "Ga", "P", "Ga", "P", "Ga", "P", "Ga", "P", "Ga", "P", "Ga", "P", "Ga", "P", "Ga", "P", "Ga", "P", "Ga", "P", "Ga", "P", "Ga", "P", "Ga", "P", "Ga", "P", "P", "P", "Ga", "Ga", "Ga", "P", "Ga", "P", "Ga", "P", "P", "Hf", "Hf", "Hf", "N", "N", "Hf", "N", "Hf", "Hf", "N", "N", "N", "Hf", "N", "N", "N", "Hf", "Hf", "Hf", "N", "N", "N", "Hf", "Hf", "Hf", "N", "N", "N", "Hf", "Hf", "Hf"], "cartesian_positions_angstrom": [[-4.502, 2.966, -17.09], [-7.079, 1.118, -17.073], [-1.938, 4.766, -17.071], [-3.232, 1.13, -17.1], [-0.639, 2.954, -17.091], [-5.788, 4.769, -17.063], [-1.935, 2.031, -15.491], [-3.223, 3.878, -15.436], [-5.781, 2.047, -15.441], [-0.646, 5.65, -15.398], [-4.451, 0.28, -15.385], [-7.132, 3.809, -15.378], [-5.787, 4.774, -14.099], [-4.544, 3.05, -13.878], [-0.709, 2.865, -13.877], [-3.155, 1.197, -13.826], [-7.016, 1.054, -13.81], [-1.964, 4.771, -13.78], [-1.916, 2.055, -12.281], [-0.404, 5.347, -11.861], [-3.607, 3.908, -11.625], [-5.645, 2.3, -11.559], [-1.933, 1.475, -9.658], [-3.74, 5.391, -9.684], [-5.716, 1.296, -9.512], [-0.061, 5.567, -9.514], [-1.97, 2.724, -7.685], [-5.738, 2.747, -7.651], [-0.002, 4.039, -7.736], [-3.844, 4.114, -7.699], [-3.846, 0.018, -5.766], [-5.784, 1.354, -5.763], [-0.0, -0.02, -5.796], [-1.917, 1.357, -5.775], [-1.927, 2.725, -3.854], [-3.854, 4.088, -3.854], [-5.781, 2.725, -3.854], [0.0, 4.088, -3.854], [0.0, 0.0, -1.927], [-1.927, 1.362, -1.927], [-3.854, 0.0, -1.927], [-5.781, 1.362, -1.927], [-5.781, 2.725, 0.0], [0.0, 4.088, 0.0], [-1.927, 2.725, 0.0], [-3.854, 4.088, 0.0], [-3.854, 0.0, 1.927], [-5.781, 1.362, 1.927], [0.0, 0.0, 1.927], [-1.927, 1.362, 1.927], [-1.927, 2.725, 3.854], [-3.854, 4.088, 3.854], [-5.781, 2.725, 3.854], [0.0, 4.088, 3.854], [-0.006, -0.024, 5.799], [-1.923, 1.352, 5.773], [-3.853, 0.015, 5.768], [-5.791, 1.35, 5.761], [-3.856, 4.105, 7.697], [-0.014, 4.03, 7.736], [-5.751, 2.737, 7.653], [-1.982, 2.715, 7.685], [-0.076, 5.556, 9.517], [-5.731, 1.283, 9.513], [-3.754, 5.376, 9.684], [-1.95, 1.461, 9.655], [-5.653, 2.282, 11.562], [-3.622, 3.886, 11.623], [-0.416, 5.333, 11.86], [-1.922, 2.04, 12.277], [-1.971, 4.754, 13.781], [-7.024, 1.036, 13.81], [-3.161, 1.18, 13.826], [-0.714, 2.851, 13.876], [-4.552, 3.034, 13.88], [-5.794, 4.757, 14.091], [-7.137, 3.794, 15.383], [-4.46, 0.262, 15.392], [-0.655, 5.633, 15.401], [-5.788, 2.03, 15.438], [-3.229, 3.862, 15.437], [-1.942, 2.015, 15.488], [-5.794, 4.753, 17.061], [-0.647, 2.936, 17.095], [-3.237, 1.114, 17.101], [-1.947, 4.748, 17.073], [-7.085, 1.104, 17.073], [-4.508, 2.949, 17.09], [-3.226, 3.847, 18.705], [-0.652, 0.208, 18.693], [-5.8, 2.024, 18.683], [-1.945, 2.025, 18.708], [-7.084, 3.841, 18.71], [-4.51, 0.216, 18.712], [-3.23, 1.116, 20.344], [-0.656, 2.94, 20.326], [-5.793, 4.748, 20.326], [-1.941, 4.758, 20.316], [-7.08, 1.119, 20.321], [-4.519, 2.93, 20.317]]}, "structure_relaxed_in_r2scan": {"lattice_angstrom": [[0.0, 5.45, 0.0], [-7.707, 0.0, 0.0], [2.556, -0.928, 39.054]], "species": ["Hf", "Hf", "Hf", "N", "N", "N", "Hf", "N", "N", "N", "Hf", "Hf", "N", "Hf", "N", "N", "Hf", "Hf", "Hf", "P", "P", "Ga", "P", "Ga", "P", "Ga", "Ga", "Ga", "P", "P", "Ga", "P", "Ga", "P", "Ga", "P", "Ga", "P", "Ga", "P", "Ga", "P", "Ga", "P", "Ga", "P", "Ga", "P", "Ga", "P", "Ga", "P", "Ga", "P", "Ga", "P", "Ga", "P", "P", "P", "Ga", "Ga", "Ga", "P", "Ga", "P", "Ga", "P", "P", "Hf", "Hf", "Hf", "N", "N", "Hf", "N", "Hf", "Hf", "N", "N", "N", "Hf", "N", "N", "N", "Hf", "Hf", "Hf", "N", "N", "N", "Hf", "Hf", "Hf", "N", "N", "N", "Hf", "Hf", "Hf"], "cartesian_positions_angstrom": [[-4.495, 2.969, -17.122], [-7.052, 1.119, -17.093], [-1.921, 4.763, -17.099], [-3.218, 1.128, -17.095], [-0.623, 2.953, -17.094], [-5.779, 4.767, -17.094], [-1.921, 2.036, -15.5], [-3.222, 3.864, -15.493], [-5.764, 2.054, -15.47], [-0.632, 5.67, -15.476], [-4.453, 0.282, -15.398], [-7.1, 3.816, -15.395], [-5.77, 4.775, -14.111], [-4.502, 3.043, -13.87], [-0.691, 2.852, -13.903], [-3.152, 1.208, -13.859], [-7.039, 1.062, -13.854], [-1.941, 4.759, -13.82], [-1.906, 2.048, -12.3], [-0.393, 5.377, -11.875], [-3.589, 3.933, -11.644], [-5.686, 2.246, -11.575], [-1.962, 1.468, -9.642], [-3.751, 5.374, -9.671], [-5.734, 1.287, -9.507], [-0.079, 5.56, -9.532], [-1.981, 2.725, -7.686], [-5.753, 2.746, -7.659], [-0.014, 4.043, -7.73], [-3.856, 4.115, -7.682], [-3.856, 0.024, -5.762], [-5.791, 1.36, -5.762], [-0.004, -0.02, -5.799], [-1.922, 1.358, -5.772], [-1.927, 2.725, -3.854], [-3.854, 4.088, -3.854], [-5.781, 2.725, -3.854], [0.0, 4.088, -3.854], [0.0, 0.0, -1.927], [-1.927, 1.362, -1.927], [-3.854, 0.0, -1.927], [-5.781, 1.362, -1.927], [-5.781, 2.725, 0.0], [0.0, 4.088, 0.0], [-1.927, 2.725, 0.0], [-3.854, 4.088, 0.0], [-3.854, 0.0, 1.927], [-5.781, 1.362, 1.927], [0.0, 0.0, 1.927], [-1.927, 1.362, 1.927], [-1.927, 2.725, 3.854], [-3.854, 4.088, 3.854], [-5.781, 2.725, 3.854], [0.0, 4.088, 3.854], [-0.009, -0.024, 5.8], [-1.927, 1.354, 5.771], [-3.862, 0.021, 5.763], [-5.796, 1.356, 5.761], [-3.865, 4.107, 7.68], [-0.023, 4.035, 7.729], [-5.762, 2.738, 7.66], [-1.99, 2.718, 7.686], [-0.09, 5.549, 9.531], [-5.745, 1.274, 9.505], [-3.762, 5.361, 9.671], [-1.972, 1.456, 9.64], [-5.707, 2.229, 11.574], [-3.603, 3.918, 11.644], [-0.403, 5.358, 11.874], [-1.909, 2.037, 12.296], [-1.946, 4.752, 13.819], [-7.051, 1.052, 13.851], [-3.163, 1.2, 13.85], [-0.697, 2.84, 13.905], [-4.512, 3.034, 13.872], [-5.779, 4.762, 14.108], [-7.11, 3.801, 15.389], [-4.465, 0.269, 15.398], [-0.641, 5.651, 15.478], [-5.775, 2.045, 15.463], [-3.232, 3.848, 15.487], [-1.933, 2.016, 15.492], [-5.788, 4.75, 17.092], [-0.64, 2.938, 17.09], [-3.227, 1.115, 17.095], [-1.941, 4.741, 17.094], [-7.057, 1.108, 17.093], [-4.506, 2.956, 17.114], [-3.217, 3.851, 18.718], [-0.648, 0.21, 18.684], [-5.795, 2.023, 18.681], [-1.947, 2.028, 18.732], [-7.086, 3.834, 18.736], [-4.483, 0.22, 18.742], [-3.222, 1.115, 20.371], [-0.652, 2.944, 20.347], [-5.79, 4.752, 20.343], [-1.921, 4.762, 20.32], [-7.069, 1.12, 20.322], [-4.529, 2.928, 20.304]]}}], "notes_on_the_results": {"notes": ["in cell 2 the two interfaces together are rich in the semiconductor's anions, as the search could choose among a face's endings and add atoms; a real contact with fewer to draw on could have another barrier", "the search could add or remove atoms at the chemical potentials given, as if from a reservoir, and the interface energy includes what that gained; had the two crystals been their only source, with pure elements left over, the same cells would give 2.17 J/m², or less if those elements reacted in turn"]}, "run_times": ["structure search with the learned potential PET-MAD, 7 runs (100 to 279 atoms): 665 to 1,788 s each on 16 vCPUs (AMD EPYC, Intel Xeon).", "r²SCAN relaxation in our DFT code, 2 runs (100 to 198 atoms): 156 to 621 s each on 16 vCPUs (AMD EPYC, Intel Xeon).", "r²SCAN single point in our DFT code (198 atoms): 939 s on 60 vCPUs (AMD EPYC).", "r²SCAN single point in our DFT code (100 atoms): 146 s on 16 vCPUs (AMD EPYC)."]}